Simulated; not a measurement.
{"formula": "Li5Ni3Co2O10", "space_group": "P-1", "property": "effective masses", "method": {"name": "r²SCAN+U without spin–orbit coupling or phonons, as the bare bands' conductivity masses, averaged over each edge's carriers at 300 K", "program": "The DFT code and BoltzTraP2 26.3.1"}, "notes": ["A carrier's mass is the harmonic mean over directions.", "The distance to the next band is the least at one k-point, among the states within 0.1 eV of the edge.", "The moments are held in their order, which a real crystal may have lost at 300 K. Another order, even of nearly the same energy, can halve or double a heavy mass.", "Values are capped at 50 mₑ. A heavier mass is only rough, and the interpolation's noise can make it far too light.", "These masses can depend strongly on the U, and with the same U two codes differed by a quarter in one of our tests. Real carriers in such a crystal may hop as small polarons, which are left out.", "The remaining notes are on the crystal's structure and ground state.", "In our tests on oxides, the gap in r²SCAN with a U missed measured ones by 0.5 eV on average, and was about as often too wide as too narrow.", "r²SCAN+U can choose the wrong magnetic order, or give one to a crystal that really has none."], "caution": "Some of these results are doubtful; see the notes after them.", "values": {"electron_mass_mₑ": 2.7, "electron_masses_by_direction_mₑ": {"at 21° from [110]": 1.1, "at 8° from [101]": 5.2, "at 25° from the normal to the ac plane": "over 50"}, "electron_density_of_states_mass_mₑ": 6.4, "effective_density_of_conduction_states_at_300_K_per_cm3": 4.1e+20, "distance_to_the_next_conduction_band_of_its_spin_eV": 0.65, "hole_mass_mₑ": 6.5, "hole_masses_by_direction_mₑ": {"at 14° from [01−1]": 4.0, "at 23° from [111]": 7.6, "at 18° from [1−1−1]": 12}, "hole_density_of_states_mass_mₑ": 11, "effective_density_of_valence_states_at_300_K_per_cm3": 9.5e+20, "distance_to_the_next_valence_band_of_its_spin_eV": 0.0}, "structure": {"cell": {"a": 4.974, "b": 4.981, "c": 7.533, "alpha": 109.06, "beta": 101.3, "gamma": 100.72}, "sites": [["Li", "1a", 0, 0, 0], ["Li", "2i", 0.1135, 0.2137, 0.7151], ["Li", "2i", 0.2892, 0.5958, 0.0948], ["Ni", "1f", 0.5, 0, 0.5], ["Ni", "2i", 0.1939, 0.3941, 0.3966], ["Co", "2i", 0.3999, 0.8077, 0.8062], ["O", "2i", 0.0752, 0.6167, 0.8426], ["O", "2i", 0.1763, 0.8098, 0.566], ["O", "2i", 0.284, 0.0098, 0.2621], ["O", "2i", 0.3696, 0.1727, 0.9551], ["O", "2i", 0.4489, 0.4317, 0.6578]], "relaxed_in": "r²SCAN+U (U = 2.4 eV on Ni and 2.3 eV on Co)", "starting_structure": "a calculated one from the Materials Project"}, "ground_state": {"method": "r²SCAN+U", "program": "dft", "energy_above_hull_meV_per_atom": 43, "magnetic_order": "antiferromagnetic"}, "notes_on_the_results": {"notes": ["Electrons: 1.08 mₑ at 21° from [110], 5.15 at 8° from [101] and 72 at 25° from the normal to the ac plane, with a harmonic mean of 2.66. Their density-of-states mass, with all bands and valleys, is 6.42 mₑ. At the edge's own wavevector, the next band of its spin lies 0.81 eV higher. Among the states within 0.1 eV of the edge, that vertical distance falls to about 0.65 eV.", "HSE06 puts a band edge in another valley, so the masses may differ from these.", "The gap of these bands, 0.56 eV, is well under HSE06's, 1.45, but HSE06 can overstate the gaps of such compounds, so either may be the nearer.", "The real crystal may be a metal, without these band edges.", "The magnetic cell is twice as large as the crystal's primitive cell. That folds the bands, so the next band can be the same one, brought from another wavevector.", "The remaining notes are on the crystal's structure and ground state.", "The crystal's relaxation began in space group P1 with 20 atoms in the primitive cell, and ended within 0.03 Å of the higher symmetry of space group P-1.", "Another structure of this formula, one from the Materials Project in space group P2/m, lies 32 meV per atom below the crystal."], "on_the_method": {"known_error": "We have no test on magnets or on bands as narrow as its holes', whose masses depend strongly on the functional and the U, and whose real carriers often hop as small polarons."}}, "run_times": {"this_property": ["r²SCAN+U single point with band energies, 6 runs (40 atoms, 140 k-points, spin-polarised): from 66 s (bands at 2 k-points) to 6.0 min (bands at 320 k-points) on 16 vCPUs (Intel Xeon), summing to 20 min.", "BoltzTraP2, band interpolation and Boltzmann transport (40 atoms, 10 bands, 621 irreducible k-points): 7 s on 4 vCPUs (AMD EPYC).", "Together these used 5.2 vCPU-hours."]}}